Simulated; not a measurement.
{"property": "capture of carriers at a defect's level", "host": "β-Ga₂O₃", "formula": "Ga2O3", "space_group": "C2/m", "defect": "C on a site of O next to F on a site of O", "symbol": "C_O–F_O", "level": "(+2/+1)", "lies_on": "site 1 of O's 3 kinds (3 Ga at a mean 1.91 Å in the crystal) and site 3 of O's 3 kinds (3 Ga at a mean 1.87 Å in the crystal)", "method": "Every value is calculated by DFT, and not measured, in our plane-wave PAW DFT code. Each is under its method's name: the screened hybrid HSE06; DD-r²SCAN, which is r²SCAN with a share of 1/ε∞ = 0.265 of unscreened exact exchange; the middle-range hybrid HISS; or plain r²SCAN, whose gap is too narrow. The cell has 170 sites, on r²SCAN's lattice, with one mean-value k-point and smooth cutoffs centred on 510 eV (HSE06 and HISS) and 570 eV (DD-r²SCAN and r²SCAN). Each charge's start came from a search of many sites, shapes and spins in r²SCAN and HSE06, on an earlier build. HSE06 relaxed those starts. To find two states that a downhill path joins, one charge's structure is then given the other charge and relaxed. Each method relaxed both states at those spins, and followed each along the line through the minima, with closed shells kept unpolarised. Lower electronic states were searched for at both minima's structures, and not at the other points. The points take a looser SCF tolerance than the default, which moved a test's energy by under 0.2 meV. Where the carrier leaves its orbital on the defect, the difference of the two curves is extended as a straight line. Levels have Kumagai and Oba's correction (Phys. Rev. B 89, 195205), and count from that method's own band edges. The ions beyond the cell are added, as a second vibration that a point charge displaces, to the relaxation energies, Huang–Rhys factors, light, barriers and cross-sections. Cross-sections follow Alkauskas, Yan and Van de Walle (Phys. Rev. B 90, 075202), on each method's anharmonic curves. All take HSE06's electron–phonon coupling with the bands within 26 meV of the edge, uncorrected for the cell's charge, and a point charge's Sommerfeld factor at HSE06's harmonic mean mass. That analysis is by our own code. There is no spin–orbit coupling, dispersion term, vibrational entropy or narrowing of the gap by vibrations.", "lab_check": {"result": "This kind missed most of the marks that were set before it was compared with measurements. Only its levels passed. The figures are HSE06's, mostly for Si, Ge and GaN, and no gate oxide or silicon nitride was checked.", "levels": "Passed in HSE06 and DD-r²SCAN, and missed in the other two. 55 of 57 were found, and missed by 0.13 eV on average (10% of the gap), and by up to 0.67. DD-r²SCAN's missed by 0.13, HISS's by 0.18 and r²SCAN's by 0.28. Differences within a host missed by 0.14 eV, which is 90% of their mean size, though those over 0.2 eV had the right sign in 93% of pairs. The only three in oxides (Ga₂O₃ and ZnO) were all about 0.4 eV too shallow (34 to 71% of their depth). HSE06's gaps of GaN and AlN are 8% too narrow, and the other hybrids' 5 to 16% too wide. Oxides' gaps may be further off.", "relaxation_energies": "Missed. 20 were too large by 0.17 eV on average (53% of the measured mean), as an offset and not a factor, and the other hybrids' were larger still. In GaN about 0.07 eV of that comes from how the measured ones are defined. Changes within a host were good to 28%, and those over 0.1 eV had the right sign in 96% of pairs. Ten phonon energies were 37% too low, largely as they leave out the ions beyond the cell.", "light": "Missed. All 16 energies were too low, by 0.45 eV on average (17%; DD-r²SCAN's missed by 12% and HISS's by 11%) and by up to 1.3 in ZnO, though changes over 0.2 eV within a host all had the right sign. Ten widths in GaN were within 11% on average, but their order was unreliable.", "cross_sections": "Missed badly. 30 of 44 got a value. The 16 that release under three times their relaxation energy were off by a median factor of 10, and by up to 10⁵. The other 14 were off by a median factor of about 6,000, and by up to 10¹⁰ or more, nearly all too low, as were all 7 at attractive centres.", "barriers": "Missed. The cross-sections' own had a value for only 11, which missed by 0.02 eV on average, or as much as their size. Of the 16 classical barriers on the curves, 8 were under 0.1 eV, and the rest were 0.12 to 2.3 eV. So a high barrier or a small cross-section here doesn't show that the real capture is slow."}, "known_error": "A random sample, of 69 levels of 25 defects, was repeated in HSE06 in a cell about twice as large, at one k-point. In gaps over 2 eV the levels moved by 0.3% of the gap on average, the relaxation energies by 1.5% of their mean and the barriers by 5% of theirs. In narrower gaps those were 1.3%, 7% and 27%, the last mostly in a few cases. Cross-sections typically moved under twofold, but at worst by over 10⁵ (in Ge). By the later, fuller set of those repeats, about one in nine distances between the minima, and one in seven Huang–Rhys factors, moved by 10% or more. Searching 26 crossings in all coordinates changed their barriers by about 20% of their mean, and lowered 5 by over 0.1 eV. In a small cell, VASP's HSE06 repeated 172 sums of the two relaxation energies to 0.3% of their mean in the wider gaps, and to 0.5% in the narrower. In one more it ended in another electronic state, and was 55% higher. A barrier that rests on an extended curve is rough. Searching 61 defects again, with three times the random moves, found a lower state at 7 of their 183 stable charges (4%).", "definitions": "Q is the mass-weighted distance along the straight line from the higher charge's minimum (x = 0) to the lower's (x = 1). A charge's relaxation energy is its energy at the other's structure above its own minimum. Its phonon energy is from the cell's curvature along Q about that minimum, and its Huang–Rhys factor counts the phonons in its relaxation. A barrier on the curves is the least classical energy at which the two states meet, with the carrier at its band's edge. Tunnelling or a crossing off the line can make a real activation energy far lower, and a repulsive centre's field adds to it. Marcus's is (released − λ)²/4λ, for the mean relaxation energy λ, where the two are within twofold. A capture is inverted if it releases more than the final charge's relaxation energy. Light's energies are vertical ones, between the level and that band's edge. They're given where they lie in the gap and both charges keep the carrier on the defect, and don't show that it glows. A width is at half height, for a Gaussian. It takes one vibration along the line for all those in the cell, and so is narrower than they would give wherever soft and stiff ones both take part. A cross-section is for direct capture by many phonons alone, into one final structure, and is the coefficient over √(3kT/m), with the density-of-states mass. It leaves out capture through excited or hydrogen-like states, other vibrations, Auger capture and light, so a real one can be far larger. The carrier is taken to be in its band, though many oxides trap holes by themselves. A host's atom between the sites, with an empty site beside it, has sometimes just swung aside by about 1 Å, with its bonds whole. A small v is a vacancy.", "notes_with_values_in_HSE06_unless_they_name_another_method": ["In this host HSE06 traps a hole with no defect, about 0.24 eV from its band's edge. So a defect binds one only by as much as its level is deeper than that.", "Some of these results are doubtful; see the notes after them."], "band_gap_eV": {"HSE06": 4.21, "DD-r²SCAN": 5.54, "HISS": 5.39, "r²SCAN": 3.02}, "level_above_valence_band_eV": {"HSE06": 1.38, "DD-r²SCAN": 2.15, "HISS": 2.0, "r²SCAN": 0.6}, "distance_between_the_minima_u½Å": {"HSE06": 2.45, "DD-r²SCAN": 2.47, "HISS": 2.46, "r²SCAN": 2.38}, "longest_move_of_an_atom_Å": {"HSE06": 0.13, "DD-r²SCAN": 0.13, "HISS": 0.14, "r²SCAN": 0.13}, "part_of_each_relaxation_energy_from_ions_beyond_the_cell_eV": 0.3, "states": [{"charge": 2, "net_spin_μB": 1, "structure_in_HSE06": "One C lies 0.71 Å from a 3-fold site of O, with 1 O at 1.43 Å and 3 Ga at 1.99 to 2.11 Å. One F lies on a 3-fold site of O, with 3 Ga at 1.92 to 2.21 Å. Those two atoms are 3.17 Å apart.", "relaxation_is_a_rough_one_from_an_extended_curve_in": "r²SCAN", "relaxation_energy_eV": {"HSE06": 1.17, "DD-r²SCAN": 1.27, "HISS": 1.3, "r²SCAN": 1.04}, "phonon_energy_meV": {"HSE06": 36, "DD-r²SCAN": 37, "HISS": 38, "r²SCAN": 35}, "Huang_Rhys_factor": {"HSE06": 28.0, "DD-r²SCAN": 30.0, "HISS": 30.0, "r²SCAN": 25.0}}, {"charge": 1, "net_spin_μB": 0, "structure_in_HSE06": "One C lies 0.60 Å from a 3-fold site of O, with 1 O at 1.58 Å and 3 Ga at 1.94 to 1.95 Å. One F lies on a 3-fold site of O, with 3 Ga at 1.90 to 2.28 Å. Those two atoms are 3.21 Å apart.", "relaxation_energy_eV": {"HSE06": 1.27, "DD-r²SCAN": 1.35, "HISS": 1.38, "r²SCAN": 1.18}, "phonon_energy_meV": {"HSE06": 37, "DD-r²SCAN": 38, "HISS": 39, "r²SCAN": 36}, "Huang_Rhys_factor": {"HSE06": 30.0, "DD-r²SCAN": 31.0, "HISS": 31.0, "r²SCAN": 28.0}}], "electron_capture": {"reaction": "C_O–F_O(+2) + e⁻ → C_O–F_O(+1)", "centre": "attractive", "energy_released_eV": {"HSE06": 2.82, "DD-r²SCAN": 3.39, "HISS": 3.39, "r²SCAN": 2.43}, "Marcus's_barrier_eV": {"HSE06": 0.53, "DD-r²SCAN": 0.83, "HISS": 0.78, "r²SCAN": 0.39}, "emitted_light_eV": {"HSE06": 1.56, "DD-r²SCAN": 2.05, "HISS": 2.01, "r²SCAN": 1.24}, "its_width_at_0_K_eV": {"HSE06": 0.58, "DD-r²SCAN": 0.6, "HISS": 0.6, "r²SCAN": 0.56}, "absorbed_light_that_frees_the_carrier_eV": {"HSE06": 3.99, "DD-r²SCAN": 4.67, "HISS": 4.69}, "doubts_on_the_cross_section": "The coupling along the line is very weak, as it is where symmetry forbids it, so other vibrations, or a band just past the edge, may carry the capture. An attractive centre often captures much faster through its hydrogen-like states.", "direct_multiphonon_cross_section_at_300_K_cm²": {"HSE06": 5.1e-21, "DD-r²SCAN": 7.7e-24, "HISS": 1.8e-23, "r²SCAN": 1.7e-19}, "its_range_among_the_hybrids_in_decades": 2.8, "in_HSE06": {"coupling_eV_per_u½Å": 0.0018, "coupling_taken_at": "C_O–F_O(+1)", "Sommerfeld_factor_at_300_K": 15.0, "coefficient_at_300_K_cm³_per_s": 1.2e-13, "cross_section_cm²": {"150 K": 1e-21, "450 K": 2.9e-20}, "its_activation_energy_near_300_K_eV": 0.1}}, "hole_capture": {"reaction": "C_O–F_O(+1) + h⁺ → C_O–F_O(+2)", "centre": "repulsive", "energy_released_eV": {"HSE06": 1.38, "DD-r²SCAN": 2.15, "HISS": 2.0, "r²SCAN": 0.6}, "barrier_rests_on_an_extended_curve_in": "HSE06, DD-r²SCAN, HISS and r²SCAN", "barrier_on_the_curves_eV": {"HSE06": 0.01, "r²SCAN": 0.05}, "Marcus's_barrier_eV": {"HSE06": 0.01, "DD-r²SCAN": 0.13, "HISS": 0.08, "r²SCAN": 0.06}, "emitted_light_eV": {"HSE06": 0.22, "DD-r²SCAN": 0.87, "HISS": 0.7}, "its_width_at_0_K_eV": {"DD-r²SCAN": 0.56}, "absorbed_light_that_frees_the_carrier_eV": {"HSE06": 2.65, "DD-r²SCAN": 3.5, "HISS": 3.38, "r²SCAN": 1.78}, "doubts_on_the_cross_section": "A point charge overstates the repulsion of so heavy or weakly screened a carrier.", "direct_multiphonon_cross_section_at_300_K_cm²": {"HSE06": 1.4e-19, "DD-r²SCAN": 3.2e-21, "HISS": 1.4e-20, "r²SCAN": 2.4e-20}, "its_range_among_the_hybrids_in_decades": 1.6, "in_HSE06": {"coupling_eV_per_u½Å": 0.022, "coupling_taken_at": "C_O–F_O(+2)", "Sommerfeld_factor_at_300_K": 1.4e-05, "coefficient_at_300_K_cm³_per_s": 8.5e-13, "cross_section_cm²": {"150 K": 4.7e-21, "450 K": 6.6e-19}, "its_activation_energy_near_300_K_eV": 0.11}}, "agreement_between_methods": {"the_level_lies": {"in the gap's lower half": "HSE06, DD-r²SCAN, HISS and r²SCAN"}, "the_lower_barrier_on_the_curves_is": {"the hole's": "HSE06, DD-r²SCAN, HISS and r²SCAN"}, "the_electron's_capture_is": {"inverted": "HSE06, DD-r²SCAN, HISS and r²SCAN"}, "the_hole's_capture_is": {"inverted": "HSE06, DD-r²SCAN and HISS", "not inverted": "r²SCAN"}, "range_of_λ_among_the_hybrids_as_percent_of_its_mean": 10}, "atoms_in_HSE06": {"orbital_that_takes_the_carrier": "By Löwdin's projections at x = 0.5 and one k-point, which can make like atoms differ, it has 52% on C1 (mostly p), 9% on Ga4 (mostly p), 6% on Ga3 (mostly p) and 6% on O1 (mostly p), and 2% on the half of the atoms that is furthest from the defect.", "bonds_and_near_distances_that_change_most_Å_from_+2_to_+1": ["Ga4–C1 2.115 → 1.950", "O1–C1 1.428 → 1.576", "Ga3–C1 2.057 → 1.941", "Ga7–O1 2.337 → 2.246", "Ga6–O1 2.041 → 1.965", "Ga2–F1 2.208 → 2.281"], "columns": "atom | place at x = 0, in Å from the defect's middle | move to x = 1, in Å | moments at x = 0 and 1, in μB | Bader charges likewise", "nearest_atoms": ["C1 | -1.13 0.75 0.82 | -0.03 0.02 -0.11 | 0.49 0.00 | -0.39 -0.82", "F1 | 1.13 -0.75 -0.82 | 0.03 -0.05 -0.02 | 0.00 0.00 | -0.81 -0.81", "O1 | -1.47 0.77 2.21 | -0.03 0.00 0.05 | 0.10 0.00 | -1.24 -1.20", "Ga1 | 0.61 -0.75 -2.67 | 0.00 -0.01 0.01 | 0.00 0.00 | 2.01 2.01", "Ga2 | 0.84 0.94 0.57 | -0.06 0.01 0.00 | 0.02 0.00 | 1.89 1.84", "Ga3 | -2.19 -0.72 -0.15 | 0.12 -0.01 0.04 | 0.07 0.00 | 1.83 1.79", "Ga4 | -2.20 2.30 -0.15 | 0.12 -0.01 0.06 | 0.10 0.00 | 1.85 1.78", "Ga5 | 0.75 -2.39 0.57 | 0.00 -0.01 0.00 | 0.00 0.00 | 2.06 2.06", "Ga6 | -0.62 -0.85 3.12 | -0.05 0.04 -0.03 | 0.02 0.00 | 1.97 1.97", "Ga7 | -3.79 0.77 2.48 | 0.06 0.01 -0.03 | 0.00 0.00 | 2.03 2.03"]}, "curves_in_HSE06": {"columns": "x | Q in u½Å | the cell's energy in eV above its own minimum, of C_O–F_O(+2) | of C_O–F_O(+1). Brackets mark a point that the curve leaves out, as one charge's electrons are changing their state there or before it, and a dash one that wasn't obtained.", "points": ["-1.61 | -3.95 | 2.616 | (6.075)", "-1.20 | -2.94 | 1.411 | (4.592)", "-0.80 | -1.96 | 0.608 | 3.102", "-0.39 | -0.97 | 0.145 | 1.873", "0.00 | 0.00 | 0.000 | 0.969", "0.25 | 0.61 | 0.057 | 0.547", "0.50 | 1.23 | 0.224 | 0.244", "0.75 | 1.84 | 0.498 | 0.061", "1.00 | 2.45 | 0.871 | 0.000", "1.38 | 3.38 | (1.537) | 0.142", "1.78 | 4.36 | – | 0.602", "2.18 | 5.36 | – | 1.402", "2.61 | 6.40 | – | 2.600"]}, "host_crystal": {"primitive_cell_Å": ["0.0000 3.0398 0.0000", "-1.3888 0.0000 5.6410", "6.1283 -1.5199 0.0022"], "supercell_matrix": [[-2, -2, -1], [-4, 1, 0], [1, -1, -2]], "nearest_image_Å": 12.6, "means_over_directions_in_r²SCAN": {"optical_permittivity": 3.78, "static_permittivity": 11.0, "mean_longitudinal_optical_phonon_meV": 80}, "masses_of_one_band_and_valley_in_HSE06": {"electron": {"density_of_states": 0.27, "harmonic_mean": 0.27}, "hole": {"density_of_states": 3.7, "harmonic_mean": 3.6}}}, "notes_on_the_results": {"notes_with_values_in_HSE06_unless_they_name_another_method": ["This C_O–F_O(+2) lies 0.29 eV above the lowest that was found at that charge, which lies on site 1 of O's 3 kinds (3 Ga at a mean 1.91 Å in the crystal) and site 1 of O's 3 kinds (3 Ga at a mean 1.91 Å in the crystal). The level between the two charges' lowest states, which needs a change of site, is at 1.68 eV from the valence band's edge.", "C_O–F_O(+2) is never the lowest charge (a negative U), by at least 0.40 eV: +3 and +1 are equal at 2.07 eV from the valence band's edge, though their lowest states and its own aren't all on one kind of site.", "In the search for starts this pair at +2 lay above its separated parts at every Fermi level, so there it isn't bound, and would last only while they can't move."]}, "run_times": ["HSE06 relaxation and search for lower electronic states in our DFT code, 4 runs (170 atoms): 23 to 34 s each on one H100.", "HSE06 in our DFT code: both charges' relaxations, the points of both curves, and the searches for lower electronic states (170 atoms): 233 s on one H100.", "HSE06 relaxation of the perfect supercell, and band edges in the primitive cell, in our DFT code (170 atoms): 19 s on one H200.", "HSE06 electron–phonon couplings with the band edges in our DFT code (170 atoms): 147 s on one H100.", "DD-r²SCAN in our DFT code: both charges' relaxations, the points of both curves, and the searches for lower electronic states (170 atoms): 286 s on one H100.", "DD-r²SCAN relaxation of the perfect supercell, and band edges in the primitive cell, in our DFT code (170 atoms): 23 s on one H200.", "HISS in our DFT code: both charges' relaxations, the points of both curves, and the searches for lower electronic states (170 atoms): 273 s on one H100.", "HISS relaxation of the perfect supercell, and band edges in the primitive cell, in our DFT code (170 atoms): 51 s on one H200.", "r²SCAN in our DFT code: both charges' relaxations, the points of both curves, and the searches for lower electronic states (170 atoms): 985 s on 32 vCPUs (Intel Xeon 6975P-C).", "r²SCAN relaxation of the perfect supercell, and band edges in the primitive cell, in our DFT code (170 atoms): 30 s on 32 vCPUs (AMD EPYC)."]}